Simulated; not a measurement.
{"formula": "In2SbP", "space_group": "I-42d", "property": "band gap", "method": {"name": "HSE06, without phonons or spin–orbit coupling, but for the values that name the coupling", "program": "dft"}, "notes": ["The change that spin–orbit coupling makes to the gap is from HSE06 made self-consistent with it.", "In our tests on 16 gaps under 4 eV, HSE06 with the coupling was 0.2 eV narrower than measured on average, and it can be 1 eV narrower in an ionic crystal."], "values": {"band_gap_eV": 0.76, "gap_type": "direct", "valence_top_at": "Γ", "conduction_bottom_at": "Γ", "least_direct_gap_eV": 0.76, "band_gap_with_spin_orbit_eV": 0.64, "least_direct_gap_with_spin_orbit_eV": 0.64}, "structure": {"cell": {"a": 6.208, "c": 12.324}, "sites": [["In", "8d", 0.2836, 0.25, 0.125], ["Sb", "4a", 0, 0, 0], ["P", "4b", 0, 0, 0.5]], "relaxed_in": "r²SCAN+rVV10", "starting_structure": "a calculated one from the Alexandria database"}, "ground_state": {"method": "r²SCAN+rVV10", "program": "dft", "energy_above_hull_meV_per_atom": 22, "band_gap_eV": 0.48, "band_gap_with_spin_orbit_eV": 0.38, "magnetic_order": "none"}, "notes_on_the_results": {"on_the_method": {"known_error": "In our tests on 27 semiconductors to which it gave under 1 eV, HSE06 missed the measured gap by 0.2 eV on average."}}, "run_times": {"this_property": ["HSE06 single point, 2 runs (8 atoms): 13 s (16 k-points) and 20 s (75 k-points) on 16 vCPUs (AMD EPYC).", "HSE06+SOC single point (8 atoms, 16 k-points): 50 s on 16 vCPUs (AMD EPYC).", "Together these used 22 vCPU-minutes."]}}